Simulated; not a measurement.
{"formula": "OsB2", "space_group": "Pmmn", "property": "relaxed structure and ground state", "method": {"name": "PBE0", "program": "dft", "in_general": "The crystal is relaxed with density functional theory in a plane-wave PAW code, using PBE0, a hybrid functional with a quarter of exact exchange, with spin. DFT starts from a learned potential's guess (PET-MAD or PET-OMat) where that lies near the starting structure, and from the starting structure too where the guess goes far. A few collinear magnetic orders are tried wherever a moment survives, and the relaxation keeps the starting symmetry unless such an order lowers it. All this is at 0 K, for perfectly ordered crystals, without zero-point energy, spin–orbit coupling, a Hubbard U or long-range dispersion forces. Here r²SCAN relaxes each crystal first and searches its magnetic orders. PBE0 then relaxes it again on a coarser k-mesh, and its energy is corrected to the usual mesh by the change that r²SCAN shows between the two. In HSE06, where we tested it, that leaves an error of about 2 meV per atom in an insulator, and up to 20 in a metal. Where both functionals give a crystal no moments and a gap of over 0.15 eV, and r²SCAN shows that the coarser mesh displaces its structure, that is corrected in the same way."}, "notes": ["PBE0 began from r²SCAN's result, and ran on a coarser k-mesh. Its energy is corrected to the usual mesh by the change that r²SCAN shows between the two, which in a metal leaves it uncertain by 5 to 20 meV per atom."], "values": {"volume_Å3_per_atom": 9.04, "density_g_per_cm3": 12.98, "formation_energy_eV_per_atom": -0.281, "band_gap_eV": 0.0, "magnetic_order": "none"}, "structure": {"origin_choice": 2, "cell": {"a": 2.853, "b": 4.668, "c": 4.071}, "sites": [["Os", "2a", 0.25, 0.25, 0.1564], ["B", "4e", 0.25, 0.0556, 0.6392]], "relaxed_in": "PBE0", "starting_structure": "a measured one from the Crystallography Open Database", "before_relaxation": {"space_group": "Pmmn", "origin_choice": 2, "cell": {"a": 2.872, "b": 4.684, "c": 4.076}, "sites": [["Os", "2a", 0.25, 0.25, 0.1535], ["B", "4e", 0.25, 0.058, 0.632]]}}, "measured": ["Measured at an unlisted temperature: a = 2.872 Å, b = 4.684 Å and c = 4.076 Å (Acta Chemica Scandinavica, 1963; COD 1510804). The relaxed volume is 1.1% smaller. In the measured cell, the relaxed fractional coordinates put every atom within 0.04 Å of its measured place."], "notes_on_the_results": {"notes": ["Relaxed OsB₂: space group Pmmn, 6 atoms in the primitive cell, 9.04 Å³ per atom, 12.98 g/cm³", "Neighbours: Os has 8 B (2 at 2.17, 4 at 2.18 and 2 at 2.29 Å) and 6 Os (2 at 2.85 and 4 at 3.02 Å). B has 3 B (1 at 1.82 and 2 at 1.89 Å) and 4 Os (1 at 2.17, 2 at 2.18 and 1 at 2.29 Å).", "Formation energy: −0.281 eV per atom, from hcp Os (space group P6_3/mmc) and α-rhombohedral B (space group R-3m).", "Magnetism: no moments. No lower state with moments came from a search in r²SCAN, or from a start with high spins in PBE0.", "r²SCAN had relaxed the crystal to 9.15 Å³ per atom.", "Band gap (PBE0): none, so it is a metal."]}, "run_times": {"this_calculation": ["r²SCAN single point, 7 runs (6 atoms): from 4 s (250 k-points) to 9 s (1,584 k-points) on 4 vCPUs (AMD EPYC), summing to 45 s.", "r²SCAN relaxation (6 atoms, 672 k-points, 7 steps): 12 s on 4 vCPUs (AMD EPYC).", "r²SCAN relaxation (6 atoms, 1,584 k-points, 4 steps): 7 s on 16 vCPUs (AMD EPYC).", "PBE0 single point, 3 runs (6 atoms, 250 k-points): from 24 s to 3.4 min (spin-polarised) on 16 vCPUs (AMD EPYC), summing to 5.8 min.", "PBE0 relaxation (6 atoms, 250 k-points, 5 steps): 80 s on 16 vCPUs (AMD EPYC).", "Together these used 2.0 vCPU-hours."]}}